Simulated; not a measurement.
{"formula": "NiPd8Ag2", "space_group": "C2/m", "property": "magnetocrystalline anisotropy and orbital moments", "method": {"name": "r²SCAN with spin–orbit coupling, in the projected form, by second variation, summed by tetrahedra", "program": "dft", "known_error": "On 20 ferromagnetic metals in our tests, given their measured structures and orders, it had the measured easy direction for 16 and the anisotropy constant within a factor of two for 10, but another order can reverse its sign. r²SCAN has no unique form for spins that can tilt. On 60 random magnets with small cells, in the DFT code but with smearing, older PAW data and coarser k-meshes, the spin–orbit part in its multicollinear form, which we trust less, differed from the projected form's by a median of 21%, and had the other sign for 6. In the projected form, second variation came within 10% of self-consistent runs for 56 of the 58 of those that had both."}, "notes": ["The anisotropy field is 2K/M, the magnetic hardness is √(K/μ₀M²), and the bound on the energy product is for a coercivity as large as that field.", "The anisotropy is for 0 K, and includes the dipolar energy. We haven't tested the orbital moments against measurements.", "An element's sites are numbered as they come in the structure.", "The remaining notes are on the crystal's structure and ground state.", "r²SCAN can give a metal moments that are too large, or that the real one lacks, and can choose the wrong order."], "values": {"anisotropy_constant_MJ_per_m3": 0.59, "anisotropy_energy_meV_per_magnetic_atom": 0.61, "easy_axis": "[0.26 0 1]", "hard_axis": "b", "direction_is_clear_of_the_k_point_error": true, "anisotropy_field_T": 6.5, "magnetic_hardness_parameter": 3.78, "bound_on_the_energy_product_kJ_per_m3": 10, "spin_magnetisation_T": 0.23, "orbital_moments_μB": {"spins along [0.26 0 1]": {"Ni": 0.08, "Pd1": 0.028, "Pd2": 0.031, "Pd3": 0.032, "Pd4": 0.036}, "spins along [1 0 −0.85]": {"Ni": 0.079, "Pd1": 0.028, "Pd2": 0.036, "Pd3": 0.032, "Pd4": 0.035}}}, "structure": {"cell": {"a": 14.15, "b": 3.916, "c": 6.21, "beta": 105.75}, "sites": [["Ni", "2a", 0, 0, 0], ["Pd", "4i", 0.0867, 0, 0.4394], ["Pd", "4i", 0.1786, 0, 0.9076], ["Pd", "4i", 0.3695, 0, 0.8299], ["Pd", "4i", 0.4557, 0, 0.272], ["Ag", "4i", 0.2735, 0, 0.3631]], "relaxed_in": "r²SCAN", "starting_structure": "a calculated one from the Alexandria database"}, "ground_state": {"method": "r²SCAN", "program": "dft", "energy_above_hull_meV_per_atom": 23, "magnetic_order": "ferromagnetic"}, "notes_on_the_results": {"notes": ["Spin–orbit coupling is added to the collinear state by second variation. In r²SCAN the spin moments within atomic spheres are Ni 1.32, Pd1 0.24, Pd2 0.24, Pd3 0.27, Pd4 0.29 μB.", "The easiest direction is [0.26 0 1]. Spins along [1 0 −0.85] cost 0.61 meV per magnetic atom more, and along b, the hardest, 0.76. The barrier between the first two is K = 0.59 MJ/m³, to within about 0.04 from the k-points and how they are summed.", "In meV per magnetic atom, the energy along [1 0 −0.85] less that along [0.26 0 1] is made of +0.57 from spin–orbit coupling in second variation with smearing, +0.04 from removing the smearing and +0.00 from the dipolar fields between the atoms (without a sample's shape). Half the change in each element's spin–orbit energy is Ni −0.08, Pd +0.64, Ag +0.01. That splits what two elements cause together equally between them, and would add up to the first part if second order were exact.", "Orbital moments are means over a site's atoms, projected on orthogonalised (Löwdin) atomic orbitals, in second variation, and positive where parallel to the atom's spin.", "The dipolar part is summed over the spin density of the run without spin–orbit coupling. It leaves out each atom's field on itself, taking an atom to be all the points that lie nearest to it.", "In its projected form, r²SCAN sees the spin density only along the direction that is being tested, so a tilt of the spins away from that direction has no exchange field.", "The finest k-mesh has 7,290 points. The directions' energies are summed on it by tetrahedra, which have no smearing but converge more slowly with the k-mesh. The density, the spin and orbital moments and the elements' shares have a Gaussian smearing of 0.1 eV. The PAW data and the cutoff, of 528 eV, are the defaults of the DFT code."]}, "run_times": {"this_property": ["r²SCAN single point (11 atoms, 270 k-points, spin-polarised): 49 s on 8 vCPUs (Intel Xeon).", "NumPy and SciPy, dipolar sum over the spin density: 5 s on 8 vCPUs (Intel Xeon).", "r²SCAN single point with force-theorem magnetic anisotropy, continued from the converged state, 2 runs (11 atoms, 270 k-points, spin-polarised): 6.2 min (2,160-point k-mesh for the non-self-consistent bands) and 15 min (7,290-point k-mesh for the non-self-consistent bands) on 8 vCPUs (Intel Xeon).", "Together these used 2.9 vCPU-hours."]}}